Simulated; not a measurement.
{"material": "amorphous SiO₂/largely crystalline HfO₂ with an oxide layer of 50% Dy and 50% Gd, at 3.6×10¹⁴ cations/cm²", "family": "thinner and thicker dipole layers between amorphous silica and largely crystalline hafnia", "design": {"dopant": "Dy", "codopant": "Gd", "share": 50, "cations": 4}, "added_cations_1e14_per_cm2": {"Dy": 1.81, "Gd": 1.81}, "method": "Learned potentials made this structure. NEP89 quenched the two films, and PET-MAD relaxed them, and then, with every mass set to 25 u, melted the middle of the stack at 5000 K, held it at 3200 K for 4.5 ps, cooled it to 1400 K in 9 ps and then to 100 K, and relaxed it. r²SCAN in VASP at 420 eV (PAW, Γ point, dipole correction) then relaxed it for up to 12 steps, towards 0.12 eV/Å. Atoms tagged 0 stayed where the potentials put them, and those tagged 2 moved as one body. A threshold shift is the vacuum step of a blank, which is the same stack with a layer of HfO₂, less this stack's. The learned potential is poor for open 4f shells, so it melted Y in place of Dy, and only the DFT relaxation tells the two apart. There Dy is trivalent, with its 4f electrons held in the core, so their levels are left out of the gap. The learned potential is poor for open 4f shells, so it melted Y in place of Gd, and only the DFT relaxation tells the two apart. There Gd is trivalent, with its 4f electrons held in the core, so their levels are left out of the gap. Our DFT code has no PAW file of Eu, Gd or Yb with 4f in the core, so VASP calculated these cells. The undoped ones are our DFT code's. The blank's layer has as many cations as this one. What HSE06 adds to the blank is taken from a blank with eight. No cell was tested for whether bonds still join the silica to the hafnia.", "check_against_measurements": "At this dose the method failed its check. With La, Al and Y, mean shifts from the blank were 0.165 V off, where predicting no shift gives 0.166, though the three came out in the measured order. From the stack with no layer, which wasn't the check's zero, they were 0.05 V off. The measured values were interpolated or scaled from other doses, and the other elements and quantities are unchecked at this one. Measured with Dy alone, in other stacks: about −0.25 V from a 1 nm cap, of which an unknown share reached the interface (Van Elshocht et al., Journal of Vacuum Science and Technology B 27, 209, 2009). Measured with Gd alone, in other stacks: about −0.35 V from a cap of unknown dose, though +0.11 V without the gate's silicon overlayer (Caraveo-Frescas et al., Applied Physics Letters, 2012).", "limits": "There is no silicon channel, gate metal or fixed charge, and the layer was put at the interface by hand. The potentials have no explicit long-range electrostatics. PET-MAD's energies favour large dipoles more than r²SCAN's do, so it probably exaggerates differences between layers. The slab's free faces can set its gap. The melt's height is fixed by an assumed volume for each oxide, which the added thickness mostly repeats.", "note": "This is one small glass. Its step scatters from glass to glass by 0.6 to 1.2 V, depending on the layer, so only the mean of many is a prediction. A state's shares are of its weight inside VASP's PAW spheres, and another division would give other shares.", "caution": "Some of these results are doubtful; see the notes after them.", "zero_of_the_shifts": "The blank only adds HfO₂ to HfO₂, which should shift nothing, yet its vacuum step lies 0.21 ± 0.05 V from that of the stack with no layer, for an unknown cause. So the zero of these shifts is unsure by about that much, and those from the blank were mostly more negative than the measured ones.", "threshold_shift_of_all_cells_V": {"mean": -0.305, "standard_error": 0.072, "cells": 127, "mean_from_the_stack_with_no_layer": -0.09}, "r2SCAN": {"vacuum_step_hafnia_less_silica_eV": -1.841, "slab_gap_eV": 4.115, "highest_filled_state_shares": {"O": 0.92, "Si": 0.0, "Hf": 0.06, "Dy": 0.0, "Gd": 0.02}, "lowest_empty_state_shares": {"O": 0.16, "Si": 0.0, "Hf": 0.83, "Dy": 0.01, "Gd": 0.0}, "threshold_shift_V": 0.135, "largest_force_left_eV_per_angstrom": 0.113, "dopants": {"Dy": {"effective_coordination_number": 5.21, "oxygen_bond_angstrom": 2.265, "share_of_its_oxygens_on_Si": 0.18, "share_of_its_oxygens_on_Hf": 1.0}, "Gd": {"effective_coordination_number": 5.04, "oxygen_bond_angstrom": 2.251, "share_of_its_oxygens_on_Si": 0.45, "share_of_its_oxygens_on_Hf": 0.82}}, "Si_O_Si_bridges": 43, "oxygens_on_one_Si": 10, "O_O_bonds": 0}, "structure_from_the_learned_potentials": {"cell_angstrom": [10.5, 10.5, 28.0], "elements": "O O O O O Si Si O Si Si Si Si O O O O O O Si O O O Si O Si Si O Si Si O O O O O O Si O O O O Si O O O O Si Si Si O O O Si Si Si O O O O O O O Si O O O Si O O Si Si O O Hf Hf O Hf Hf O Hf O O O O O Hf O O O O Hf O O Hf Hf Hf Hf Hf O Hf O O Hf Hf O O O O O O O O Hf O O Hf O Hf O O O O O Hf O O Hf O O O O O Hf O O O O Hf O Hf O O O Hf O O O Dy O Gd Dy O O Gd O", "tags": "1110001010101101001111000100110001011100111010110101001111011100011100002121211222111211111221211111222121112222222222212111111221222111211212221111111111", "positions_angstrom": [[7.485, 0.42, 10.052], [1.062, 7.863, 9.585], [7.292, 6.664, 12.497], [3.056, 2.138, 5.344], [9.836, 2.84, 7.637], [6.588, 8.017, 8.594], [6.237, 2.94, 13.112], [6.633, 6.939, 7.39], [2.619, 8.23, 9.351], [5.746, 5.693, 6.902], [4.617, 4.119, 11.093], [9.728, 3.36, 6.083], [0.365, 0.631, 12.177], [3.174, 7.164, 13.198], [7.892, 8.933, 8.439], [4.289, 0.984, 15.27], [4.562, 0.267, 6.512], [6.863, 2.815, 7.577], [6.097, 6.945, 11.52], [0.644, 3.295, 11.912], [4.787, 3.479, 12.602], [6.511, 7.395, 10.038], [1.737, 2.535, 6.178], [1.404, 1.349, 7.254], [3.181, 6.99, 6.757], [0.297, 6.461, 9.947], [0.522, 5.616, 8.586], [4.098, 9.515, 7.378], [9.849, 9.802, 12.054], [2.516, 1.82, 13.801], [2.936, 9.624, 8.53], [5.341, 8.984, 8.267], [10.031, 4.957, 6.208], [9.679, 9.558, 10.439], [1.696, 6.51, 6.356], [0.021, 1.943, 11.254], [3.175, 8.424, 10.855], [3.481, 9.805, 13.176], [3.284, 7.019, 8.392], [5.412, 4.876, 8.263], [3.118, 0.382, 14.31], [0.563, 1.753, 9.746], [7.487, 3.919, 12.979], [1.871, 3.975, 6.946], [3.016, 4.042, 10.87], [6.883, 3.196, 5.982], [2.581, 6.11, 14.256], [1.787, 4.451, 11.821], [3.531, 8.483, 6.255], [1.114, 5.79, 11.26], [0.426, 2.668, 5.222], [3.744, 8.421, 12.359], [5.512, 3.273, 8.377], [0.095, 1.511, 8.21], [9.326, 6.418, 10.505], [5.146, 5.625, 11.223], [2.195, 4.718, 13.396], [9.122, 2.165, 14.208], [6.562, 4.777, 5.853], [6.46, 1.565, 12.288], [8.369, 10.326, 12.49], [8.644, 10.056, 9.269], [9.449, 0.382, 8.112], [4.343, 6.039, 6.177], [8.344, 2.953, 5.375], [7.762, 1.001, 11.548], [5.358, 3.135, 10.005], [5.313, 8.185, 12.215], [0.892, 5.282, 7.048], [4.426, 1.811, 6.135], [4.299, 2.592, 7.558], [5.72, 2.302, 5.287], [7.451, 1.778, 22.348], [9.237, 5.728, 16.685], [2.198, 0.634, 22.767], [0.779, 7.369, 18.673], [3.95, 1.784, 22.347], [0.517, 5.568, 17.739], [9.001, 0.29, 17.314], [2.195, 5.888, 22.775], [0.447, 3.038, 20.769], [9.198, 8.327, 22.717], [5.73, 7.187, 18.087], [7.446, 4.697, 16.99], [4.053, 2.76, 18.76], [5.702, 0.634, 22.771], [5.879, 1.834, 18.731], [1.359, 6.836, 14.978], [2.171, 9.262, 19.144], [7.302, 3.321, 18.537], [9.165, 7.488, 15.748], [0.445, 5.563, 20.96], [3.945, 7.038, 22.345], [0.13, 8.494, 15.074], [9.198, 9.695, 21.238], [3.622, 3.169, 15.082], [7.467, 8.304, 18.6], [8.991, 5.153, 14.712], [8.08, 3.418, 15.165], [7.846, 1.921, 17.05], [9.195, 5.886, 22.778], [0.447, 1.78, 22.348], [5.699, 9.699, 21.242], [0.431, 1.273, 17.663], [5.697, 5.89, 22.774], [2.332, 3.933, 19.009], [9.008, 9.73, 19.059], [5.578, 4.38, 19.108], [7.45, 0.312, 20.95], [5.697, 3.076, 22.722], [9.198, 3.072, 22.73], [2.197, 9.701, 21.239], [2.194, 8.329, 22.711], [0.447, 8.289, 20.758], [7.448, 7.035, 22.347], [0.447, 0.316, 20.952], [9.197, 4.445, 21.256], [7.457, 3.035, 20.769], [5.694, 8.33, 22.717], [5.716, 9.539, 19.148], [3.948, 8.29, 20.759], [9.894, 3.586, 16.435], [0.534, 3.461, 18.1], [2.841, 6.759, 18.369], [3.687, 5.388, 15.248], [1.995, 10.321, 17.39], [9.078, 7.06, 18.436], [7.452, 8.284, 20.761], [3.947, 5.562, 20.962], [1.886, 10.279, 15.254], [3.951, 0.316, 20.955], [5.698, 4.45, 21.252], [2.199, 3.075, 22.722], [3.327, 1.094, 18.114], [9.223, 3.895, 19.063], [2.0, 3.049, 16.156], [0.446, 7.037, 22.344], [4.512, 3.42, 16.886], [4.085, 8.327, 18.696], [9.196, 0.629, 22.768], [3.825, 9.331, 17.018], [7.45, 5.562, 20.961], [2.195, 4.448, 21.251], [3.949, 3.038, 20.765], [10.379, 8.663, 13.043], [9.83, 10.344, 15.601], [4.505, 5.552, 17.366], [8.914, 2.142, 11.268], [0.493, 1.817, 15.001], [5.499, 0.393, 17.119], [7.341, 9.607, 17.041], [6.036, 2.883, 14.728], [8.943, 5.51, 12.495], [0.752, 8.62, 17.163]]}, "structure_after_r2SCAN": {"cell_angstrom": [10.5, 10.5, 28.0], "elements": "O O O O O Si Si O Si Si Si Si O O O O O O Si O O O Si O Si Si O Si Si O O O O O O Si O O O O Si O O O O Si Si Si O O O Si Si Si O O O O O O O Si O O O Si O O Si Si O O Hf Hf O Hf Hf O Hf O O O O O Hf O O O O Hf O O Hf Hf Hf Hf Hf O Hf O O Hf Hf O O O O O O O O Hf O O Hf O Hf O O O O O Hf O O Hf O O O O O Hf O O O O Hf O Hf O O O Hf O O O Dy O Gd Dy O O Gd O", "tags": "1110001010101101001111000100110001011100111010110101001111011100011100002121211222111211111221211111222121112222222222212111111221222111211212221111111111", "positions_angstrom": [[7.481, 0.362, 10.053], [1.083, 7.896, 9.576], [7.35, 6.589, 12.474], [3.056, 2.138, 5.344], [9.836, 2.84, 7.637], [6.588, 8.017, 8.594], [6.361, 2.916, 13.029], [6.633, 6.939, 7.39], [2.641, 8.227, 9.334], [5.746, 5.693, 6.902], [4.648, 4.105, 11.089], [9.728, 3.36, 6.083], [0.441, 0.596, 12.154], [3.272, 7.222, 13.21], [7.892, 8.933, 8.439], [4.53, 0.965, 15.046], [4.562, 0.267, 6.512], [6.863, 2.815, 7.577], [6.161, 6.899, 11.502], [0.68, 3.27, 11.895], [4.871, 3.463, 12.606], [6.527, 7.338, 10.009], [1.737, 2.535, 6.178], [1.404, 1.349, 7.254], [3.181, 6.99, 6.757], [0.301, 6.509, 9.902], [0.522, 5.616, 8.586], [4.098, 9.515, 7.378], [9.927, 9.759, 12.012], [2.716, 1.84, 13.642], [2.936, 9.624, 8.53], [5.341, 8.984, 8.267], [10.031, 4.957, 6.208], [9.73, 9.573, 10.398], [1.696, 6.51, 6.356], [0.066, 1.908, 11.239], [3.264, 8.309, 10.805], [3.619, 9.862, 12.935], [3.284, 7.019, 8.392], [5.412, 4.876, 8.263], [3.328, 0.395, 14.116], [0.608, 1.754, 9.729], [7.609, 3.869, 12.812], [1.871, 3.975, 6.946], [3.053, 4.017, 10.83], [6.883, 3.196, 5.982], [2.722, 6.067, 14.183], [1.812, 4.437, 11.757], [3.531, 8.483, 6.255], [1.075, 5.751, 11.204], [0.426, 2.668, 5.222], [3.859, 8.405, 12.285], [5.512, 3.273, 8.377], [0.095, 1.511, 8.21], [9.32, 6.538, 10.414], [5.146, 5.618, 11.242], [2.301, 4.723, 13.29], [9.27, 2.096, 14.017], [6.562, 4.777, 5.853], [6.506, 1.509, 12.257], [8.446, 10.266, 12.475], [8.657, 10.044, 9.255], [9.449, 0.382, 8.112], [4.343, 6.039, 6.177], [8.344, 2.953, 5.375], [7.811, 0.933, 11.536], [5.398, 3.13, 10.007], [5.426, 8.169, 12.187], [0.892, 5.282, 7.048], [4.426, 1.811, 6.135], [4.299, 2.592, 7.558], [5.72, 2.302, 5.287], [7.859, 1.607, 22.079], [9.585, 5.614, 16.502], [2.606, 0.464, 22.498], [1.158, 7.261, 18.427], [4.358, 1.614, 22.078], [0.9, 5.461, 17.515], [9.33, 0.224, 17.115], [2.603, 5.717, 22.506], [0.855, 2.867, 20.5], [9.606, 8.157, 22.448], [6.13, 7.111, 17.822], [7.785, 4.612, 16.815], [4.43, 2.639, 18.506], [6.11, 0.463, 22.502], [6.243, 1.719, 18.422], [1.452, 6.702, 14.913], [2.567, 9.139, 18.89], [7.69, 3.205, 18.312], [9.344, 7.428, 15.658], [0.853, 5.392, 20.692], [4.354, 6.867, 22.076], [0.292, 8.403, 14.945], [9.606, 9.525, 20.969], [3.862, 3.148, 14.904], [7.857, 8.197, 18.324], [9.204, 5.11, 14.543], [8.308, 3.373, 15.002], [8.219, 1.867, 16.803], [9.604, 5.715, 22.509], [0.855, 1.61, 22.079], [6.107, 9.528, 20.973], [0.76, 1.173, 17.377], [6.106, 5.719, 22.505], [2.722, 3.818, 18.791], [9.39, 9.607, 18.811], [5.967, 4.246, 18.867], [7.858, 0.142, 20.681], [6.105, 2.905, 22.453], [9.607, 2.902, 22.461], [2.605, 9.531, 20.97], [2.602, 8.158, 22.442], [0.855, 8.118, 20.489], [7.856, 6.864, 22.078], [0.855, 0.145, 20.683], [9.605, 4.274, 20.986], [7.865, 2.865, 20.5], [6.102, 8.159, 22.448], [6.104, 9.413, 18.894], [4.356, 8.119, 20.49], [10.204, 3.535, 16.174], [0.975, 3.388, 17.786], [3.237, 6.67, 18.097], [3.885, 5.339, 15.094], [2.338, 10.227, 17.161], [9.483, 6.941, 18.242], [7.86, 8.114, 20.492], [4.355, 5.391, 20.693], [2.143, 10.249, 15.074], [4.359, 0.145, 20.686], [6.106, 4.279, 20.984], [2.608, 2.905, 22.453], [3.664, 0.998, 17.864], [9.617, 3.766, 18.794], [2.254, 3.033, 16.026], [0.854, 6.866, 22.075], [4.786, 3.365, 16.667], [4.471, 8.245, 18.428], [9.604, 0.458, 22.499], [4.172, 9.246, 16.758], [7.858, 5.391, 20.692], [2.603, 4.278, 20.982], [4.358, 2.867, 20.496], [10.498, 8.579, 12.925], [10.057, 10.261, 15.376], [4.892, 5.47, 17.154], [8.959, 2.068, 11.214], [0.691, 1.774, 14.804], [5.84, 0.291, 16.819], [7.694, 9.548, 16.83], [6.252, 2.866, 14.647], [9.063, 5.476, 12.351], [1.057, 8.557, 16.953]]}, "notes_on_the_results": {"known_limit": "Where our DFT code holds a lanthanide's 4f shell in the core, it uses pslibrary's PAW files with an added f projector. That projector was set by agreement with VASP, so a repeat in VASP isn't wholly independent. "}, "run_times": ["melt and quench of 2 cells with the learned potential PET-MAD, 64 runs (154 atoms): 1,922 to 4,210 s each on 4 vCPUs (AMD EPYC, Intel Xeon).", "r²SCAN relaxation in VASP, 128 runs (154 atoms): 624 to 10,352 s each on 16 vCPUs (AMD EPYC, Intel Xeon).", "HSE06 single point in VASP, 4 runs (154 atoms): 999 to 1,909 s each on 16 vCPUs (AMD EPYC, Intel Xeon)."]}